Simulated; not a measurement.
{"formula": "BaPdAg2Ga4", "space_group": "R-3m", "property": "orbital make-up of the electronic states", "method": {"name": "r²SCAN, with Löwdin's projections of the states", "program": "our DFT code", "known_error": "In our tests on 61 crystals, our DFT code and VASP agreed within 0.05 eV on a centre and 1 point on a share nine times in ten, but another choice of orbitals often changes a share by 10 to 60% of itself, and typically moves a centre by 0.1 eV, or by 0.3 for an early metal's d and 0.7 for a metal's p."}, "notes": ["Our DFT code projects the states on free atoms' orbitals, made orthogonal by Löwdin's method, and our own script averages over energy, so counts and shares are approximate.", "A shell's centre is the mean energy of the middle 80% of its filled states, over all its element's atoms, and its marks are the means around their 10% and 90% points. Its count includes its share of the bonds, so a formally empty shell has one too.", "Energies are from the Fermi level, and states are counted down to −12 eV, or −17 for Ba 5p, Ga 4s and Ga 4p. A shell may have gaps between its marks, so its centre is a mean and needn't be a level. Weight in a distant band can pull a mark far out, and the centre too.", "Densities of states are of both spins, and are converged to about 5%, except beside narrow peaks and in dips. Those at the Fermi level are averaged over about 0.1 eV, so beside a steep edge they take in its tail.", "The rest of the states lies in shells that aren't named, such as most elements' outer s, or in no orbital, as between the atoms. Most metals' empty p shells aren't projected on, so their neighbours' counts and shares take in part of that weight.", "The empty d shell of Ba is projected on for the shares, and not for the counts.", "The d shell of Ba is wide enough to take in part of the neighbours' states, so its weight at the Fermi level can be too high.", "These states are calculated without spin–orbit coupling, which would split Ba 5p."], "values": {"filled_shells": {"Ba 5p": {"electrons_per_atom": 5.9, "centre_eV": -13.88, "lower_mark_eV": -14.1, "upper_mark_eV": -13.5}, "Pd 4d": {"electrons_per_atom": 9.3, "centre_eV": -3.55, "lower_mark_eV": -5.5, "upper_mark_eV": -2.0}, "Ag 4d": {"electrons_per_atom": 9.7, "centre_eV": -5.52, "lower_mark_eV": -6.6, "upper_mark_eV": -4.2}, "Ga 4s": {"electrons_per_atom": 1.3, "centre_eV": -6.22, "lower_mark_eV": -9.1, "upper_mark_eV": -1.6}, "Ga 4p": {"electrons_per_atom": 2.3, "centre_eV": -3.21, "lower_mark_eV": -7.9, "upper_mark_eV": -0.5}}, "states_at_the_fermi_level_per_eV_per_atom": 0.41, "mean_states_per_eV_per_atom_in_ranges_from_the_fermi_level": {"−1.5 to 0 eV": 0.38, "−0.3 to 0 eV": 0.36, "0 to 0.3 eV": 0.43, "0 to 1.5 eV": 0.36}, "shares_at_the_fermi_level_percent": {"Ga 4p": 53, "Ba 5d": 19, "Ga 4s": 8, "Pd 4d": 7, "Ag 4d": 5, "the rest": 8}, "states_at_the_fermi_level_per_eV_per_atom_of_its_element": {"Ba 5d": 0.61, "Pd 4d": 0.24, "Ag 4d": 0.077, "Ga 4s": 0.065, "Ga 4p": 0.44}}, "structure": {"cell": {"a": 4.403, "c": 29.622}, "sites": [["Ba", "3a", 0, 0, 0], ["Pd", "3b", 0, 0, 0.5], ["Ag", "6c", 0, 0, 0.2317], ["Ga", "6c", 0, 0, 0.1342], ["Ga", "6c", 0, 0, 0.4095]], "relaxed_in": "r²SCAN", "starting_structure": "a calculated one from the Alexandria database"}, "ground_state": {"method": "r²SCAN", "program": "our DFT code", "energy_above_hull_meV_per_atom": 133, "magnetic_order": "none"}, "notes_on_the_results": {"notes": ["Within 1.5 eV of the Fermi level the density of states, per eV and atom and averaged over about 0.1 eV, is highest (0.45) at −1.35 eV. Within 1.5 eV of the Fermi level it is lowest (0.29) at +0.80 eV."]}, "run_times": {"this_property": ["Our DFT code, r²SCAN single point with density of states, 2 runs (8 atoms, 9×9×9 k-mesh, 17×17×17 k-mesh for the density of states): 22 to 29 s each on 16 vCPUs (AMD EPYC).", "Of these, the runs added for the analysis of the shells (methods run: r²SCAN) used 7.7 vCPU-minutes.", "Of these, the runs added for the analysis of the Fermi level (methods run: r²SCAN) used 5.9 vCPU-minutes.", "A calculation may also rest on runs that weren't added for it."]}}